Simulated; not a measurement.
{"material": "Fm-3m Ca(110) on P6₃/mmc Hf(10-11)", "family": "joints between two conductors", "design": {"substrate": "Hf", "film": "Ca", "fit": 1}, "method": "One abrupt interface between two stoichiometric slabs in vacuum, at 0 K, with the film strained to the substrate. Indices are on the axes of each space group's standard setting. Each crystal was relaxed beforehand in r²SCAN+rVV10 in VASP. The learned potential PET-MAD ranked its faces and endings, and with D3 chose the arrangement, and but for magnetic metals and some other magnets set the film's thinning and inner displacements and each slab's far face, which DFT holds as they are. r²SCAN+rVV10 in our DFT code (PAW, 480 eV, dipole correction) relaxed up to 6 Å on each side of the interface, and the same atoms of each slab alone, for up to three pairs of endings. The values are those of the pair with the highest work of separation less the cost of its two cuts, which is the potential's less what the bare slabs gain in DFT.", "check_against_measurements": {"summary": "The works were compared with published values for 30 pairs. The 6 pairs of solid elements, whose values rest on estimated surface energies, were 0.27 J/m² off (root mean square), but the 24 of a metal on a carbide, nitride or boride, mostly measured as liquid drops and then raised by 28% (the median by which the solid metals' calculated surface energies exceed their liquids' measured surface tensions), were 1.3 J/m² too high on average, and their differences hardly beat predicting none (1.15 against 1.26 J/m²). The work functions of 41 faces, nearly all of elements, were 0.31 eV off, and 0.11 eV too low on average. Works between other compounds, and the distance, are unchecked. About a fifth of the library was added after this comparison: most of its magnets, ordered alloys and semimetals, every crystal of over 24 atoms, and those with Pr, Nd or a noble gas.", "properties": {"work of separation": {"bar": "missed, with an error in a change of 1.18 J/m², against a bar of 0.45 and 1.44 for predicting no change", "least_change_taken_as_resolved": "1.45 J/m²"}, "contact potential": {"bar": "missed, with an error in a change of 0.41 eV, against a bar of 0.30 and 0.82 for predicting no change", "least_change_taken_as_resolved": "0.45 eV"}}}, "warnings": ["Nothing tests how far the two crystals would react in time, or whether this interface could be grown. Other faces, endings or oxygen contents can give very different values."], "caution": "Some of these results are doubtful; see the notes after them.", "substrate": {"formula": "Hf", "space_group": "P6_3/mmc", "lattice_lengths_A": [3.183, 3.183, 5.022], "face": "(10-11)", "cells_in_the_ending": 1, "outer_planes_before_relaxing": "Hf, Hf at 0.4 Å, Hf at 2.4 Å, Hf at 2.8 Å", "bare_work_function_eV": 4.03}, "film": {"formula": "Ca", "space_group": "Fm-3m", "lattice_lengths_A": [5.555, 5.555, 5.555], "face": "(110)", "cells_in_the_ending": 1, "outer_planes_before_relaxing": "Ca, Ca at 2.0 Å", "note": "The lattice lengths are the unstrained crystal's, and the bare levels the strained film's.", "bare_work_function_eV": 2.92}, "fit": "5 cells of Ca(110) on 6 of Hf(10-11), with [1-11] along [1-210], in 109.4 Å² and 90 atoms; the film is strained by +1.0% and −0.8% in the plane and +0.0% along its normal", "values": {"work_of_separation_J_per_m2": 1.82, "shortest_distance_across_A": 3.16, "contact_potential_eV": -1.1}, "standard_errors": {}, "definitions": {"work_of_separation_J_per_m2": "The energy to part the interface into two relaxed slabs, with the film still strained.", "shortest_distance_across_A": "The shortest distance between an atom of the substrate and one of the film.", "contact_potential_eV": "The film's work function less the substrate's, on the bare faces that join."}, "search": ["the learned potential PET-MAD, with D3's dispersion, relaxed 32 placings, and has a work of separation of 1.77 J/m² for this one", "Hf ends, before relaxing and in one cell of its face, in Hf, Hf at 0.4 Å, Hf at 2.4 Å, Hf at 2.8 Å"], "other_endings": [], "bonding": "shortest distance across 3.16 Å (Ca–Hf, the film's atom first); contacts within 1.17 times their covalent radii and 0.7 Å of both atoms' shortest: Ca–Hf 26.5 per nm² at 3.16–3.99 Å", "structure": {"cell_A": [[-9.548, 0.0, 0.0], [-3.183, -11.457, 0.0], [0.0, 0.0, 34.56]], "symbols": "Hf Hf Hf Hf Hf Hf Hf Hf Hf Hf Hf Hf Hf Hf Hf Hf Hf Hf Hf Hf Hf Hf Hf Hf Hf Hf Hf Hf Hf Hf Hf Hf Hf Hf Hf Hf Hf Hf Hf Hf Hf Hf Hf Hf Hf Hf Hf Hf Hf Hf Hf Hf Hf Hf Hf Hf Hf Hf Hf Hf Ca Ca Ca Ca Ca Ca Ca Ca Ca Ca Ca Ca Ca Ca Ca Ca Ca Ca Ca Ca Ca Ca Ca Ca Ca Ca Ca Ca Ca Ca", "substrate_atoms": 60, "positions_from_the_learned_potential_A": [[-7.96, -4.57, 6.59], [-7.96, -1.42, 6.96], [-6.36, -3.3, 8.84], [-6.37, -0.21, 9.32], [-7.96, -1.99, 11.33], [-6.37, -4.64, 11.73], [-6.36, -0.69, 13.71], [-7.96, -3.31, 14.13], [-6.37, -5.18, 16.07], [-6.41, -2.09, 16.47], [-4.77, -4.57, 6.59], [-4.78, -1.42, 6.96], [-3.18, -3.3, 8.84], [-3.19, -0.21, 9.32], [-4.77, -1.99, 11.33], [-3.18, -4.64, 11.73], [-3.18, -0.69, 13.75], [-4.77, -3.33, 14.17], [-3.23, -5.16, 16.14], [-3.16, -2.06, 16.57], [-9.55, -10.3, 6.59], [-9.55, -7.15, 6.96], [-7.95, -9.03, 8.84], [-7.96, -5.93, 9.32], [-9.55, -7.72, 11.33], [-7.96, -10.37, 11.73], [-7.95, -6.43, 13.69], [-9.56, -9.05, 14.15], [-7.95, -10.9, 16.1], [-8.01, -7.83, 16.46], [-1.59, -4.57, 6.59], [-1.6, -1.42, 6.96], [-9.55, -3.3, 8.84], [-9.55, -0.21, 9.32], [-1.59, -1.99, 11.33], [-9.55, -4.64, 11.73], [-9.55, -0.69, 13.78], [-1.59, -3.32, 14.19], [-9.48, -5.16, 16.04], [-9.54, -2.03, 16.69], [-6.36, -10.3, 6.59], [-6.37, -7.15, 6.96], [-4.77, -9.03, 8.84], [-4.78, -5.93, 9.32], [-6.37, -7.72, 11.33], [-4.77, -10.37, 11.73], [-4.78, -6.44, 13.73], [-6.35, -9.07, 14.19], [-4.81, -10.88, 16.21], [-4.78, -7.79, 16.58], [-3.18, -10.3, 6.59], [-3.19, -7.15, 6.96], [-11.14, -9.03, 8.84], [-11.14, -5.93, 9.32], [-3.18, -7.72, 11.33], [-11.14, -10.37, 11.73], [-11.15, -6.43, 13.76], [-3.19, -9.06, 14.21], [-11.06, -10.88, 16.13], [-11.14, -7.75, 16.67], [-7.72, -3.4, 27.97], [-10.9, -11.42, 26.08], [-7.71, -3.4, 24.15], [-10.91, -11.29, 22.38], [-8.27, -2.59, 20.08], [-5.92, -0.14, 19.06], [-10.9, -7.98, 27.97], [-1.35, -4.55, 26.08], [-10.89, -7.98, 24.15], [-1.38, -4.59, 22.25], [-10.1, -8.12, 20.09], [-1.45, -4.58, 18.73], [-1.35, -1.11, 27.97], [-4.53, -9.13, 26.08], [-1.34, -1.11, 24.15], [-4.52, -9.29, 22.32], [-2.18, -1.18, 19.79], [-3.01, -10.3, 18.9], [-4.53, -5.69, 27.97], [-4.53, -2.26, 26.08], [-4.53, -5.69, 24.15], [-4.68, -2.27, 22.3], [-4.02, -6.78, 19.74], [-4.88, -3.64, 18.91], [-7.72, -10.28, 27.97], [-7.72, -6.84, 26.08], [-7.71, -10.27, 24.15], [-7.52, -6.77, 22.34], [-6.56, -9.3, 19.08], [-7.67, -5.81, 18.91]], "relaxed_positions_A": [[-7.96, -4.57, 6.59], [-7.96, -1.42, 6.96], [-6.36, -3.3, 8.84], [-6.37, -0.21, 9.32], [-7.96, -1.99, 11.33], [-6.37, -4.64, 11.73], [-6.36, -0.67, 13.71], [-7.96, -3.29, 14.13], [-6.36, -5.17, 16.02], [-6.41, -2.1, 16.46], [-4.77, -4.57, 6.59], [-4.78, -1.42, 6.96], [-3.18, -3.3, 8.84], [-3.19, -0.21, 9.32], [-4.77, -1.99, 11.33], [-3.18, -4.64, 11.73], [-3.17, -0.67, 13.76], [-4.77, -3.29, 14.16], [-3.24, -5.14, 16.09], [-3.17, -2.07, 16.53], [-9.55, -10.3, 6.59], [-9.55, -7.15, 6.96], [-7.95, -9.03, 8.84], [-7.96, -5.93, 9.32], [-9.55, -7.72, 11.33], [-7.96, -10.37, 11.73], [-7.95, -6.41, 13.7], [-9.56, -9.02, 14.15], [-7.95, -10.9, 16.06], [-8.0, -7.83, 16.46], [-1.59, -4.57, 6.59], [-1.6, -1.42, 6.96], [-9.55, -3.3, 8.84], [-9.55, -0.21, 9.32], [-1.59, -1.99, 11.33], [-9.55, -4.64, 11.73], [-9.55, -0.65, 13.76], [-1.59, -3.29, 14.18], [-9.47, -5.14, 16.01], [-9.55, -2.04, 16.58], [-6.36, -10.3, 6.59], [-6.37, -7.15, 6.96], [-4.77, -9.03, 8.84], [-4.78, -5.93, 9.32], [-6.37, -7.72, 11.33], [-4.77, -10.37, 11.73], [-4.77, -6.41, 13.75], [-6.36, -9.03, 14.18], [-4.82, -10.87, 16.16], [-4.78, -7.79, 16.58], [-3.18, -10.3, 6.59], [-3.19, -7.15, 6.96], [-11.14, -9.03, 8.84], [-11.14, -5.93, 9.32], [-3.18, -7.72, 11.33], [-11.14, -10.37, 11.73], [-11.14, -6.4, 13.74], [-3.18, -9.02, 14.22], [-11.07, -10.86, 16.08], [-11.14, -7.75, 16.57], [-7.73, -3.46, 27.92], [-10.91, -11.48, 26.03], [-7.72, -3.46, 24.1], [-10.91, -11.33, 22.34], [-8.28, -2.59, 20.02], [-5.91, -0.14, 19.08], [-10.91, -8.04, 27.92], [-1.36, -4.61, 26.03], [-10.9, -8.04, 24.1], [-1.37, -4.63, 22.23], [-10.12, -8.11, 20.05], [-1.44, -4.65, 18.74], [-1.36, -1.17, 27.92], [-4.54, -9.19, 26.03], [-1.35, -1.16, 24.1], [-4.52, -9.38, 22.33], [-2.18, -1.24, 19.83], [-3.01, -10.33, 18.91], [-4.54, -5.75, 27.92], [-4.54, -2.31, 26.03], [-4.54, -5.75, 24.1], [-4.72, -2.35, 22.29], [-4.04, -6.79, 19.88], [-4.85, -3.64, 18.95], [-7.73, -10.33, 27.92], [-7.72, -6.9, 26.03], [-7.72, -10.33, 24.1], [-7.52, -6.8, 22.3], [-6.54, -9.31, 19.15], [-7.64, -5.81, 18.92]], "largest_force_eV_per_A": 0.035}, "notes_on_the_results": {"warnings": ["The joined cell has rearranged, moving an atom of Ca in Ca by 2.0 Å, and another search could end elsewhere."]}, "run_times": ["structure search with the learned potential PET-MAD and D3 (90 atoms): 92 s on 16 vCPUs (AMD EPYC).", "r²SCAN+rVV10 relaxation of a slab in our DFT code, 2 runs (60 to 90 atoms): 105 to 475 s each on 16 vCPUs (AMD EPYC, Intel Xeon).", "r²SCAN+rVV10 single point of a slab in our DFT code, 2 runs (60 to 90 atoms): 99 to 391 s each on 16 vCPUs (AMD EPYC).", "r²SCAN+rVV10 relaxation of a slab in our DFT code (30 atoms): 38 s on 16 vCPUs (AMD EPYC).", "r²SCAN+rVV10 single point of a slab in our DFT code (30 atoms): 113 s on 16 vCPUs (AMD EPYC)."]}